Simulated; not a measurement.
{"formula": "Fe21Al2B6", "space_group": "Fm-3m", "property": "electric field gradients and quadrupole couplings", "method": {"name": "r²SCAN", "program": "dft", "known_error": "In our tests on 74 crystals, none a known magnet or with a U, 83 quadrupole couplings lay typically 10% from the measured ones, but small ones can be far off, and in four salts with nearly degenerate d orbitals Fe's Mössbauer splittings were mostly 1.6 to 3 times too large."}, "notes": ["The gradients are for atoms at rest. Vzz is the tensor's principal value of largest size. A coupling is the size of eQVzz/h, for the isotope's tabulated quadrupole moment Q (Stone, IAEA, INDC(NDS)-0833, 2021). A site's number counts its element's sites in the structure's order.", "The gradients are those of the magnetic state, whose order, uneven filling of the orbitals or slight distortion can give a site a gradient or an asymmetry that the structure's symmetry forbids. Where it makes a site's atoms differ, the largest is given. An NQR line leaves out the hyperfine field of that order, which would split it.", "The remaining notes are on the crystal's structure and ground state.", "r²SCAN puts the magnetic metals Cr, Fe and Co too low in energy beside many of their compounds, so one that has been made can seem unstable, most of all where that element is among its competing phases.", "r²SCAN can give a metal moments that are too large, or that the real one lacks, and can choose the wrong order."], "caution": "Some of these results are doubtful; see the notes after them.", "structure": {"cell": {"a": 10.677}, "sites": [["Fe", "4a", 0, 0, 0], ["Fe", "32f", 0.385, 0.385, 0.385], ["Fe", "48h", 0, 0.1724, 0.1724], ["Al", "8c", 0.25, 0.25, 0.25], ["B", "24e", 0.275, 0, 0]], "relaxed_in": "r²SCAN", "starting_structure": "a calculated one from the Alexandria database"}, "values": {"sites": {"Fe1": {"Vzz_1e21_V_per_m2": 0.0}, "Fe2": {"Vzz_1e21_V_per_m2": 4.85, "asymmetry": 0.0}, "Fe3": {"Vzz_1e21_V_per_m2": 4.13, "asymmetry": 0.16}, "Al": {"Vzz_1e21_V_per_m2": 0.0}, "B": {"Vzz_1e21_V_per_m2": 0.48, "asymmetry": 0.0, "Vzz_axis": "along ⟨100⟩", "isotope": "11B", "quadrupole_coupling_size_MHz": 0.469, "highest_NQR_line_MHz": 0.234}}}, "ground_state": {"method": "r²SCAN", "program": "dft", "energy_above_hull_meV_per_atom": 44, "magnetic_order": "ferromagnetic"}, "notes_on_the_results": {"notes": ["Among the atoms of B, Vzz lies along 3 different directions.", "By Löwdin's projections, B's p orbital along the axis of Vzz holds 0.98 electrons, and the two across it 1.03 each on average. These counts move charge from anions to cations, so they compare only between sites with like neighbours, and to about 0.03 electron. In our tests an imbalance of under 0.2 electron followed the gradient poorly.", "At Fe2 and Fe3, a coarser mesh of k-points may change the gradient by up to a quarter, or by 0.04 × 10²¹ V/m² where it is small."]}, "run_times": {"this_property": ["r²SCAN single point with electric field gradients, 2 runs (29 atoms, spin-polarised): 34 s (6×6×6 k-mesh) and 45 s (7×7×7 k-mesh) on 16 vCPUs (AMD EPYC).", "r²SCAN single point (29 atoms, 7×7×7 k-mesh, spin-polarised): 57 s on 16 vCPUs (AMD EPYC).", "Together these used 36 vCPU-minutes."]}}